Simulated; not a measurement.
{"series": "cyclo[CCCH2CH2CCHCH2CH2]* + O* → cyclo[CCCH2CH2CCCH2CH2]* + OH*, on the clean faces of conductors", "what_changes": "the face", "about": "These values are gathered from the members' own records, and the series may have further members that aren't given here. A pair of members is compared in the methods that have both. The methods disagree on it if two put it in opposite orders, each by more than any stated margin, and it's otherwise too close to tell if one is within that margin. Signs are counted likewise. A percentage is null where the mean size is within the margin. Agreement between methods doesn't show that they're right.", "quantities": [{"quantity": "the reaction's energy, in eV", "methods_and_checks": ["Plane-wave PAW DFT. rev-vdW-DF2 made the structures and vibrations, from starts that learned potentials proposed, and r²SCAN+rVV10, optB88-vdW and RPBE are single points on those structures. optB88-vdW is close kin to rev-vdW-DF2, so their agreement shows little, and RPBE has no dispersion, so it binds large fragments too weakly. A star marks what is adsorbed. Each fragment is alone in its cell on a clean face, where a film that grows is crowded and rough. Energies are electronic, with no zero-point energy unless they say so. Against 9 binding energies of H, O and small molecules on Ru, Rh and Ir, derived from measurements, the mean absolute error was 0.33 eV (29% of the mean size) in rev-vdW-DF2, 0.49 (43%) in r²SCAN+rVV10, 0.33 (29%) in optB88-vdW and 0.29 (25%) in RPBE. In rev-vdW-DF2, all of them were too strong. RPBE's error is mostly that of NH₃ and two alkanes, which it binds too weakly or not at all. In rev-vdW-DF2, 7 differences between them of over 0.2 eV (0.61 on average) were 25% off, and 100% had the right sign. So rev-vdW-DF2 missed our pass mark (0.2 eV and 25%, with differences under 50% off and 85% right in sign). Trends between faces are barely tested. No measured case had a halogen, a precursor or a large ligand, or was on Mo or a compound."], "members": [{"member": "Ir(100)", "rev-vdW-DF2": -0.59, "r²SCAN+rVV10": -0.54, "optB88-vdW": -0.54, "RPBE": -0.52}, {"member": "Ir(211)", "rev-vdW-DF2": 0.39, "r²SCAN+rVV10": 0.26, "optB88-vdW": 0.53, "RPBE": 0.95}], "agreement": {"margin": 0.05, "all methods but RPBE": {"on_each_member's_sign": {"agree": 2, "disagree": 0}, "on_each_pair's_order": {"agree": 1, "disagree": 0}}, "all methods": {"on_each_member's_sign": {"agree": 2, "disagree": 0}, "on_each_pair's_order": {"agree": 1, "disagree": 0}}, "r²SCAN+rVV10 against rev-vdW-DF2": {"on_each_member's_sign": {"agree": 2, "disagree": 0}, "on_each_pair's_order": {"agree": 1, "disagree": 0}, "mean_difference": -0.04, "mean_absolute_difference_as_percent_of_the_mean_size": 18.4, "mean_absolute_difference_in_changes_between_members_as_percent_of_their_mean_size": 18.4}, "optB88-vdW against rev-vdW-DF2": {"on_each_member's_sign": {"agree": 2, "disagree": 0}, "on_each_pair's_order": {"agree": 1, "disagree": 0}, "mean_difference": 0.095, "mean_absolute_difference_as_percent_of_the_mean_size": 19.4, "mean_absolute_difference_in_changes_between_members_as_percent_of_their_mean_size": 9.2}, "RPBE against rev-vdW-DF2": {"on_each_member's_sign": {"agree": 2, "disagree": 0}, "on_each_pair's_order": {"agree": 1, "disagree": 0}, "mean_difference": 0.315, "mean_absolute_difference_as_percent_of_the_mean_size": 64.3, "mean_absolute_difference_in_changes_between_members_as_percent_of_their_mean_size": 50.0}}}, {"quantity": "the barrier, as the rise from the reactants to the highest of them, the top and the products, in eV", "methods_and_checks": ["Plane-wave PAW DFT. rev-vdW-DF2 made the structures and vibrations, from starts that learned potentials proposed, and r²SCAN+rVV10, optB88-vdW and RPBE are single points on those structures. optB88-vdW is close kin to rev-vdW-DF2, so their agreement shows little, and RPBE has no dispersion, so it binds large fragments too weakly. A star marks what is adsorbed. Each fragment is alone in its cell on a clean face, where a film that grows is crowded and rough. Energies are electronic, with no zero-point energy unless they say so. Against 15 barriers of small molecules on Ru, Rh, Ir and NiAl, derived from measurements (three are those of functionals that match molecular beams, one of them RPBE), the mean absolute error was 0.41 eV (46% of the mean size) in rev-vdW-DF2, 0.50 (55%) in r²SCAN+rVV10, 0.35 (39%) in optB88-vdW and 0.16 (18%) in RPBE. On average rev-vdW-DF2 put the 7 from the gas 0.56 eV (77%) too low, the 5 splittings on the surface 0.29 eV (31%) too low and the 3 recombinations 0.28 eV (22%) too high. In rev-vdW-DF2, 29 differences between them of over 0.2 eV (0.87 on average) were 58% off, and 86% had the right sign. So rev-vdW-DF2 missed our pass mark (0.2 eV and 25%, with differences under 50% off and 85% right in sign). RPBE met it. Trends between faces are barely tested. No measured case had a halogen, a precursor or a large ligand, or was on Mo or a silicide."], "members": [{"member": "Ir(100)", "rev-vdW-DF2": 1.12, "r²SCAN+rVV10": 1.24, "optB88-vdW": 1.18, "RPBE": 1.12}, {"member": "Ir(211)", "rev-vdW-DF2": 2.12, "r²SCAN+rVV10": 2.17, "optB88-vdW": 2.19, "RPBE": 2.34}], "agreement": {"margin": 0.05, "all methods but RPBE": {"on_each_member's_sign": {"agree": 2, "disagree": 0}, "on_each_pair's_order": {"agree": 1, "disagree": 0}}, "all methods": {"on_each_member's_sign": {"agree": 2, "disagree": 0}, "on_each_pair's_order": {"agree": 1, "disagree": 0}}, "r²SCAN+rVV10 against rev-vdW-DF2": {"on_each_member's_sign": {"agree": 2, "disagree": 0}, "on_each_pair's_order": {"agree": 1, "disagree": 0}, "mean_difference": 0.085, "mean_absolute_difference_as_percent_of_the_mean_size": 5.2, "mean_absolute_difference_in_changes_between_members_as_percent_of_their_mean_size": 7.0}, "optB88-vdW against rev-vdW-DF2": {"on_each_member's_sign": {"agree": 2, "disagree": 0}, "on_each_pair's_order": {"agree": 1, "disagree": 0}, "mean_difference": 0.065, "mean_absolute_difference_as_percent_of_the_mean_size": 4.0, "mean_absolute_difference_in_changes_between_members_as_percent_of_their_mean_size": 1.0}, "RPBE against rev-vdW-DF2": {"on_each_member's_sign": {"agree": 2, "disagree": 0}, "on_each_pair's_order": {"agree": 1, "disagree": 0}, "mean_difference": 0.11, "mean_absolute_difference_as_percent_of_the_mean_size": 6.8, "mean_absolute_difference_in_changes_between_members_as_percent_of_their_mean_size": 22.0}}}]}